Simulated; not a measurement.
{"defect": "C in place of O", "place": "8.1 Å from the electrode's outer plane at interface 1, in the amorphous HfO₂", "stack": "amorphous HfO₂ between TiN(001) electrodes with 5.2 more O per nm²", "series": ["C in place of O, in a stack of amorphous HfO₂ between TiN(001) electrodes with 5.2 more O per nm², by its depth", "Impurities in place of O in the middle of the oxide, in a stack of amorphous HfO₂ between TiN(001) electrodes with 5.2 more O per nm², by the element", "C in place of O in the middle of the oxide, for amorphous HfO₂ between electrodes, by the electrode"], "model": "The clean cell has 301 atoms and an area of 116 Å², with sides of 10.8 and 10.8 Å. It repeats the electrode and the oxide with no vacuum, so it's a shorted capacitor with two interfaces, whose outer planes of metal are 20.0 Å apart. The electrode is 5 atomic planes of rock-salt TiN(001). It has r²SCAN's lattice. The oxide has 6 O atoms beyond its formula for each interface. So thin a glass lies partly in layers along the electrodes. In r²SCAN this glass's bands lie about 0.3 eV higher in its middle than near its faces, which a charged defect feels, and which the given edges average out. The learned potential PET-MAD melted the oxide and cooled it over 19 ps to its bulk's density, with springs that kept the electrode whole and the layers from mixing. r²SCAN took the lowest of 3 such stacks, tried 14 local disturbances on it (none of the last round lowered it by over 0.06 eV), and relaxed its atoms and period. It is one model, and a real interface has many structures. A barrier comes from a straight line through the oxide's inner potentials, extended towards the metal, though in a glass they can bend. ", "method": "Plane-wave PAW DFT, with waves that fade out about a cutoff of 510 eV and end at 561, a shifted 2×2×1 k-mesh and 0.2 eV of Gaussian smearing, extrapolated to none. The meta-GGA r²SCAN and the screened hybrid HSE06 each relaxed all the atoms, and the meta-GGA LAK is a single point on r²SCAN's structures. Each functional's last run had a search for lower electronic states, and a free spin unless a note says otherwise. A hybrid gives the oxide the widest gap of these, and is the least suited to the metal. The learned potential PET-MAD relaxed 28 starts at this site. r²SCAN relaxed 5 of the resulting forms, and then the lowest with its ions moved as for a higher and a lower charge. HSE06 began from r²SCAN's lowest, from any near rival of another charge, and with those moves if a level lay near the Fermi level. Before r²SCAN's lowest form was chosen, another learned potential relaxed 64 distortions of the best so far, and r²SCAN relaxed 3 of the new forms that it gave. The lattice is the clean stack's. Every formation energy includes r²SCAN's step to a 4×4×1 mesh, which is +0.20 eV. The oxide's band edges are its bulk's in the same functional, lined up by the potential at its inner atoms. A glass's lie in the tails of its bands. The cell is neutral, so any charge on the defect comes from the electrodes, whose Fermi level sets it. Every value is for this cell's 8.6 × 10¹³ defects per cm², with no correction to a lone defect. Inside the oxide that density favours smaller charges, lowers a positive defect's levels and raises a negative one's. No value has vibrations or temperature.", "known_errors": "Against 10 measured barriers for electrons, in stacks with stoichiometric interfaces, HSE06 was 1.34 eV off on average (42% of their size), mostly too low. That failed our check, as it did no better between like cases than predicting no change. Against 8 measured barriers for electrons, in stacks with oxidised interfaces, HSE06 was 0.80 eV off on average (25% of their size), mostly too low. That failed our check, as it did no better between like cases than predicting no change. A defect's shift of the barrier had the measured sign in 9 of 9 cases in HSE06, as a median over sites, though 7 of those medians were under 0.1 eV. No formation energy or size of a shift was checked. Where this model's barriers differ from a real gate's, a defect inside the oxide can take another charge there, and its energy differs by about its charge times that. In r²SCAN, doubling the cell's area (at one k-point) lowered the formation energies of charged defects inside the oxide by 0.07 to 0.21 eV in HfO₂ (four cases, averaging 3.5% of their mean size) and by 0.4 to 0.5 eV in SiO₂ (three, 23%). It moved two in amorphous Al₂O₃ by −0.1 and +0.7 eV, the second of which had rebuilt the small cell's glass, and two at an interface by up to 0.06 eV. A harder search, from other random starts, agreed within 0.02 eV in 22 of 23 sampled cases, and lowered one O vacancy in a glass by 1.4 eV (23%). Both used only PET-MAD. Further starts from another learned potential lowered 5 of 50 cases by over 0.1 eV, by a median of 0.4 eV (19%) and up to 4.8, and the method says whether this case had those. No search annealed, so a lower form can still be missed, above all in a glass.", "notes": ["In r²SCAN O167 has left its own site and taken the O's, so the values include that move.", "In r²SCAN O165 and O167 have moved in a chain, so in effect one O has left its site, 6.9 Å from the electrode's outer plane at interface 1, in the amorphous HfO₂, for a place 4.2 Å away and 9.5 Å from the electrode's outer plane at interface 1, in the amorphous HfO₂. So the values are of the defect together with that rearrangement.", "In HSE06 and r²SCAN the bonding also changed over 5 Å from the defect (12 bonds), which is particular to this model, and the bands' shifts include that dipole. Atoms there moved by up to 1.0 Å, so in another cell the energy could differ by half an eV or more."], "conventions": "A formation energy exchanges atoms with graphite and O₂ molecules. A solid element has its r²SCAN structure and no spin. Edges and peaks count from the Fermi level, and the near atoms' places from the defect, with z rising through the oxide from interface 1 to 2. The barrier runs from the Fermi level to the oxide's conduction edge, and HSE06's is for its own relaxed stack. The bands' shift fades towards a far electrode because the two are shorted. A peak is one in the density of Kohn–Sham states on the oxide's atoms near the defect, between −5 and +2.8 eV, and isn't a charge transition level. An orbital of both spins that lay wholly on those atoms would count as two states. The defect's charge state counts from the clean site, and is inferred from the count of electrons, the spin and the electrode's gain of Bader electrons, where those agree. Other charge states are given if they were found within 0.7 eV in r²SCAN, or 0.35 in HSE06. The electrode's gain is a tenth to four fifths of the charge, since the oxide's polarisation offsets part of it, and its outer layer can take part.", "the_site_in_the_clean_stack_in_r²SCAN": [{"atom": "O158", "bonds_angstrom": ["Hf 2.08", "Hf 2.14", "Hf 2.19", "Hf 2.46"], "bader_charge": -1.38}], "inferred_charge_state": {"HSE06": "not clear", "LAK": "not clear", "r²SCAN": "not clear"}, "agreement_of_the_functionals": {"formation_energy": "the same sign in all, with a spread of 0.53 eV, or 7% of its mean size"}, "relaxed_structure": {"HSE06": {"bonds_angstrom": {"C302": {"O170": 1.3, "O251": 1.31, "Hf208": 2.27}}, "new_bonds_between_host_atoms_angstrom": {"N107–Hf160": 2.69, "Hf144–O167": 2.17, "Hf147–O268": 2.07, "O148–Hf267": 2.62, "Hf157–O224": 2.51, "O165–Hf203": 2.51, "O165–Hf238": 2.14, "O186–Hf195": 2.25, "O190–Hf208": 2.22, "Hf201–O286": 2.48, "Hf208–O231": 2.36, "Hf218–O261": 2.25, "O243–Hf278": 2.2, "O264–Hf280": 2.09, "Hf280–O292": 2.14}, "broken_bonds_angstrom": {"Ti21–O297": 2.88, "Hf137–O243": 3.42, "Hf147–O167": 4.04, "O165–Hf280": 4.39, "O167–Hf278": 4.26, "O170–Hf208": 3.22, "Hf177–O186": 3.03, "Hf191–O268": 3.98, "Hf195–O243": 3.48, "Hf199–O236": 3.25, "Hf200–O228": 2.88, "Hf206–O261": 2.87, "Hf208–O251": 3.13, "Hf211–O264": 3.24}, "largest_move_of_a_host_atom_angstrom": {"within 5 Å": 2.26, "beyond": 1.0}, "near_atoms_angstrom": {"C302": [0.0, 0.0, 0.0], "O170": [-0.7, -0.32, -1.05], "O251": [0.49, -1.05, 0.61], "O167": [-1.77, 0.2, 1.37], "Hf208": [0.72, 2.07, 0.57], "O214": [1.79, 1.45, -1.07], "O197": [-0.79, 2.26, -0.95], "O227": [1.66, 0.95, 1.92], "Hf147": [-0.08, -2.52, -1.09], "O165": [-1.84, -2.19, 0.17], "Hf203": [-0.87, -1.44, 2.36], "Hf238": [-2.87, -0.39, -0.34], "O277": [1.69, -1.66, -1.76], "O169": [3.39, -0.77, 0.36], "Hf204": [2.59, -0.81, 2.21], "Hf154": [0.54, 2.3, -2.69], "O174": [-0.34, 0.17, 3.57]}}, "r²SCAN": {"bonds_angstrom": {"C302": {"O170": 1.31, "O251": 1.32, "Hf208": 2.27}}, "new_bonds_between_host_atoms_angstrom": {"N107–Hf160": 2.71, "Hf144–O167": 2.15, "O148–Hf267": 2.59, "Hf157–O224": 2.48, "O165–Hf203": 2.42, "O165–Hf238": 2.14, "O186–Hf195": 2.24, "O190–Hf208": 2.22, "Hf201–O286": 2.43, "Hf208–O231": 2.36, "Hf218–O261": 2.31, "O243–Hf278": 2.19, "O264–Hf280": 2.1, "Hf280–O292": 2.13}, "broken_bonds_angstrom": {"Ti21–O297": 2.8, "Hf137–O243": 3.42, "Hf147–O167": 4.04, "O165–Hf280": 4.42, "O167–Hf278": 4.25, "O170–Hf208": 3.24, "Hf177–O186": 2.98, "Hf191–O268": 3.98, "Hf195–O243": 3.45, "Hf199–O236": 3.2, "Hf208–O251": 3.14, "Hf211–O264": 3.16, "O239–Hf270": 3.17}, "largest_move_of_a_host_atom_angstrom": {"within 5 Å": 2.27, "beyond": 0.99}}}, "other_minima_without_the_electronic_search": {"HSE06": [{"eV_higher": 0.55, "bonded_to": "two O and one Hf"}], "r²SCAN": [{"eV_higher": 0.03, "bonded_to": "three O and one Hf"}, {"eV_higher": 0.07, "bonded_to": "three O and one Hf"}, {"eV_higher": 0.11, "bonded_to": "two O and one Hf"}, {"eV_higher": 0.64, "bonded_to": "two O and one Hf"}, {"eV_higher": 0.86, "bonded_to": "two O and one Hf", "spin_in_the_oxide_muB": 1.0}, {"eV_higher": 1.28, "bonded_to": "four Hf and one O"}]}, "electrons": {"HSE06": {"those_edges_as_the_layer_of_defects_shifts_them_eV": {"valence": -3.6, "conduction": 1.95}, "peaks_that_it_adds_in_that_gap": [{"eV": -3.12, "state": "filled", "states_on_the_near_atoms": 1.7, "mostly_on": ["C302", "O167", "O251", "O170"]}, {"eV": 1.75, "state": "empty", "states_on_the_near_atoms": 1.6, "mostly_on": ["Hf208", "C302"]}], "bader_electrons_gained_by_the_electrode": 1.53, "bader_charges": {"C302": 1.23, "O170": -1.33, "O251": -1.34, "Hf208": 2.66}, "their_changes_from_the_clean_stack": {"O170": 0.01, "O251": 0.04, "Hf208": -0.09}, "spin_on_the_near_atoms_muB": 0.0, "shift_of_the_oxide's_bands_eV_by_distance_from_that_interface": {"4 Å": -0.69, "7 Å": -0.76, "11 Å": -0.89, "13 Å": -0.77, "16 Å": -0.55}}, "LAK": {"oxide_edges_nearest_the_defect_in_the_clean_stack_eV": {"conduction": 2.52}, "those_edges_as_the_layer_of_defects_shifts_them_eV": {"valence": -2.86, "conduction": 1.73}, "peaks_that_it_adds_in_that_gap": [{"eV": -2.52, "state": "filled", "states_on_the_near_atoms": 1.5, "mostly_on": ["C302", "O167", "Hf208"]}, {"eV": 1.41, "state": "empty", "states_on_the_near_atoms": 1.7, "mostly_on": ["Hf208", "C302"]}], "bader_electrons_gained_by_the_electrode": 1.51, "bader_charges": {"C302": 1.24, "O170": -1.34, "O251": -1.35, "Hf208": 2.66}, "their_changes_from_the_clean_stack": {"O170": 0.01, "O251": 0.03, "Hf208": -0.09}, "spin_on_the_near_atoms_muB": 0.0, "shift_of_the_oxide's_bands_eV_by_distance_from_that_interface": {"4 Å": -0.57, "7 Å": -0.73, "11 Å": -0.85, "13 Å": -0.76, "16 Å": -0.53}}, "r²SCAN": {"oxide_edges_nearest_the_defect_in_the_clean_stack_eV": {"conduction": 2.47}, "those_edges_as_the_layer_of_defects_shifts_them_eV": {"valence": -2.75, "conduction": 1.69}, "peaks_that_it_adds_in_that_gap": [{"eV": -2.36, "state": "filled", "states_on_the_near_atoms": 1.6, "mostly_on": ["C302", "O167", "Hf208"]}, {"eV": 1.43, "state": "empty", "states_on_the_near_atoms": 1.6, "mostly_on": ["Hf208", "C302"]}], "bader_electrons_gained_by_the_electrode": 1.47, "bader_charges": {"C302": 1.21, "O170": -1.32, "O251": -1.32, "Hf208": 2.61}, "their_changes_from_the_clean_stack": {"O170": 0.0, "O251": 0.03, "Hf208": -0.09}, "spin_on_the_near_atoms_muB": 0.0, "shift_of_the_oxide's_bands_eV_by_distance_from_that_interface": {"4 Å": -0.55, "7 Å": -0.7, "11 Å": -0.83, "13 Å": -0.73, "16 Å": -0.51}}}, "run_times": ["search of the defect's forms with the learned potential PET-MAD (301 atoms): 322 s on 16 vCPUs (Intel Xeon).", "relaxation with r²SCAN (301 atoms): 154 s on 16 vCPUs (AMD EPYC).", "single point with r²SCAN, 4 runs (301 atoms): 286 to 2,326 s each on 32 vCPUs (AMD EPYC, AMD EPYC 9755).", "relaxation with r²SCAN, 10 runs (301 atoms): 651 to 3,081 s each on 32 vCPUs (AMD EPYC, Intel Xeon).", "relaxations with a learned potential, and not DFT (301 atoms): 13 s on one shared H100.", "single point with r²SCAN (301 atoms): 21 s on one H100.", "relaxation with r²SCAN (301 atoms): 32 s on one H100.", "single point with HSE06, 2 runs (301 atoms): 248 to 254 s each on one H200.", "relaxation with HSE06 (301 atoms): 49 s on one H200.", "relaxation with HSE06, 2 runs (301 atoms): 2,311 to 4,570 s each on 60 vCPUs (Intel Xeon).", "relaxation with HSE06, 2 runs (301 atoms): 63 to 96 s each on one H100.", "single point with HSE06 (301 atoms): 300 s on one H100.", "single point with LAK (301 atoms): 704 s on 32 vCPUs (AMD EPYC).", "single point with LAK, 2 runs (301 atoms): 59 to 60 s each on one H100."]}